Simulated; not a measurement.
{"formula": "SiOCl2", "space_group": "P-1", "property": "band gap", "method": {"name": "HSE06, without phonons or spin–orbit coupling, but for the values that name the coupling", "program": "dft", "known_error": "In our tests on crystals of molecules or rare-gas atoms, HSE06's gap was 2 to 4.6 eV narrower than our G₀W₀'s and 3.8 narrower than one measured band gap, though 0.3 above one edge of absorption."}, "notes": ["Coordinates of k are in the reciprocal axes of the conventional cell.", "The remaining notes are on the crystal's structure and ground state.", "A real form can lie above another if it is made at high pressure or temperature. DFT can also misrank two forms, as r²SCAN puts rutile above anatase, and hcp Co above bcc."], "structure": {"cell": {"a": 6.316, "b": 8.544, "c": 10.987, "alpha": 78.05, "beta": 78.21, "gamma": 73.6}, "sites": [["Si", "2i", 0.0115, 0.4952, 0.2995], ["Si", "2i", 0.0194, 0.7277, 0.0577], ["Si", "2i", 0.0638, 0.8328, 0.2909], ["O", "2i", 0.0183, 0.5515, 0.1485], ["O", "2i", 0.0395, 0.8553, 0.1435], ["O", "2i", 0.0397, 0.6484, 0.3561], ["Cl", "2i", 0.1788, -0.0035, 0.6246], ["Cl", "2i", 0.263, 0.2945, 0.3349], ["Cl", "2i", 0.2671, 0.1845, 0.015], ["Cl", "2i", 0.2828, 0.5564, 0.6209], ["Cl", "2i", 0.283, 0.6977, 0.9187], ["Cl", "2i", 0.3649, 0.8584, 0.3061]], "relaxed_in": "r²SCAN+rVV10", "starting_structure": "a measured one from the Crystallography Open Database"}, "values": {"band_gap_eV": 7.14, "gap_type": "indirect", "valence_top_at": "zone-boundary point k = (0, 0, 0.5)", "conduction_bottom_at": "Γ", "least_direct_gap_eV": 7.22, "least_direct_gap_at": "Γ", "band_gap_with_spin_orbit_eV": 7.14}, "ground_state": {"method": "r²SCAN+rVV10", "program": "dft", "energy_above_hull_meV_per_atom": 38, "band_gap_eV": 6.24, "magnetic_order": "none"}, "notes_on_the_results": {"notes": ["At their nearest, the two edges' k-points lie 0.30 Å⁻¹ apart.", "Spin–orbit coupling doesn't change the gap in r²SCAN on this structure, and so is taken not to change HSE06's.", "The remaining notes are on the crystal's structure and ground state.", "Another structure of this formula, a measured one (COD 7028093) in space group P-1 too, made of separate Si₄O₄Cl₈ molecules, lies 22 meV per atom below the crystal."]}, "run_times": {"this_property": ["HSE06 single point with band energies (24 atoms, 12 k-points, bands at 8 k-points): 28 s on 16 vCPUs (AMD EPYC).", "r²SCAN single point (24 atoms, 18 k-points): 12 s on 4 vCPUs (AMD EPYC).", "r²SCAN single point (24 atoms, 72 k-points): 9 s on 16 vCPUs (AMD EPYC).", "r²SCAN single point with band energies, 3 runs (24 atoms, 18 k-points): from 8 s (bands at 15 k-points) to 21 s (bands at 110 k-points) on 16 vCPUs (AMD EPYC), summing to 41 s.", "r²SCAN+SOC single point with band energies (24 atoms, 18 k-points, with a search for the band edges over many further k-points): 22 s on 16 vCPUs (AMD EPYC).", "Together these used 27 vCPU-minutes.", "Of these, the runs added for a study of the band edges with spin–orbit coupling (methods run: r²SCAN, r²SCAN+SOC) used 20 vCPU-minutes.", "A calculation may also rest on runs that weren't added for it."]}}